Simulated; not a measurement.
{"formula": "Fe2As", "space_group": "P4/nmm", "property": "the elastic constants, and the bulk, shear and Young's moduli", "method": {"name": "small strains, starting from the crystal as relaxed in r²SCAN+D3", "program": "our DFT code", "run_in": "r²SCAN+D3", "as_run": ["Our DFT code strained the relaxed crystal, in r²SCAN+D3."], "in_general": "The cell is strained slightly along each independent direction, its atoms are relaxed, and the elastic constants are read from the stresses, in the ground state's own method and magnetic order. The moduli are Hill's means for a dense polycrystal at 0 K. They say how a perfect crystal gives at first, and nothing of when it yields or breaks. Our DFT code, VASP or ABINIT gives the forces and stresses, and our own scripts fit the constants to them. Outside our DFT code they also relax the atoms, and they correct VASP's stress for its cutoff."}, "notes": ["Our DFT code strained the relaxed crystal, in r²SCAN+D3."], "values": {"bulk_modulus_in_GPa": 111, "shear_modulus_in_GPa": 32, "Young's_modulus_in_GPa": 87}, "structure": {"origin_choice": 2, "cell": {"a": 3.8, "c": 5.695}, "sites": [["Fe", "2a", 0.75, 0.25, 0], ["Fe", "2c", 0.25, 0.25, 0.282], ["As", "2c", 0.25, 0.25, 0.7179]], "relaxed_in": "r²SCAN+D3", "starting_structure": "a measured one from the Crystallography Open Database"}, "notes_on_the_results": {"notes": ["Elastic constants in GPa (atoms relaxed under strains of about 2%, x along a and y in the plane of a and b): C₁₁ = 149, C₁₂ = 77.2, C₁₃ = 88.3, C₃₃ = 210, C₄₄ = 18.5, C₆₆ = 55.2.", "A polycrystal, by Hill's mean: bulk modulus 111 GPa, shear modulus 31.9 GPa, Young's modulus 87.2 GPa, Poisson's ratio 0.37."]}, "run_times": {"this_calculation": ["Our DFT code, r²SCAN+D3 relaxation in a fixed cell for the elastic constants, 5 runs (12 atoms, 1,944 k-points, spin-polarised): from 89 s (2 steps) to 9.1 min (6 steps) on 16 vCPUs, summing to 31 min."]}}